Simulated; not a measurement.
{"property": "XPS core-level shifts at a defect", "host": "orthorhombic Si₂N₂O", "formula": "Si2N2O", "space_group": "Cmc2_1", "defect": "F on a site of O next to P on a site of Si", "symbol": "F_O–P_Si(0)", "charge": 0, "series": ["Core-level shifts of F in orthorhombic Si₂N₂O", "Core-level shifts of P in orthorhombic Si₂N₂O", "Core-level shifts of the host's atoms around a guest on a site of O next to P on a site of Si in orthorhombic Si₂N₂O"], "method": "Every value is calculated by DFT, and not measured, in the plane-wave PAW program VASP 6.6.1. The cell has 160 sites, on a lattice from r²SCAN in our DFT code, with one mean-value k-point, a cutoff of 410 eV and the PAW files F, N, O, P_GW and Si_GW. The start is the lowest state of this charge in an earlier search of many sites, shapes and spins, in r²SCAN and HSE06. Its relaxation is in the meta-GGA r²SCAN, as a closed shell. That state's bonds, charges and core levels are used to choose at most three atoms, within 5.5 Å of the defect. On that structure, r²SCAN, the screened hybrid HSE06 and the GGA PBEsol give each one's binding energy as the difference of two total energies (ΔSCF), without and with a whole core hole. Its electron leaves the cell, the valence electrons relax, and the atoms and the other core electrons are held. The hole has no spin, and there is no spin–orbit coupling. Such an energy holds a constant of the PAW file, so only its shift is given, from a reference in the same supercell. Our own code aligns each cell with the perfect one by its far atoms' core levels, and takes out the potential of a charged defect's images, as Kumagai and Oba's point charges (Phys. Rev. B 89, 195205) in the crystal's calculated static permittivity. Bader charges are from critic2, with the smooth valence density summed in the whole density's basins, so they can differ from all-electron ones. The warm-ups start from neutral atoms' density, which in a charged cell draws a harmless warning from VASP's mixer (BRMIX).", "definitions": "A positive shift is to a higher binding energy. It's that between two peaks of one sample, with one Fermi level, in the limit of few defects. A defect that moves the Fermi level also moves all the peaks together, which isn't counted. A charged defect's own potential is counted, with no screening by free carriers or by a nearby defect of the other sign. The initial-state part is from the Kohn–Sham core level in the ground state, and the screening part is the rest, which is negative where the electrons screen the hole better than at the reference. The final state is the one that an SCF with a closed shell reached, and there are no satellites, widths or intensities. Few atoms lie beside a dilute defect, so a shift doesn't show that its peak could be seen. A small v is a vacancy.", "lab_check": "This method missed its lab check, whose mark was a mean miss of 25%. On 36 shifts of a host's atom with one or two known bonds changed, r²SCAN's mean miss was 0.63 eV, or 56% of the measured shifts' mean size (59% in HSE06 and 52% in PBEsol). Of the 34 that were measured at 0.3 eV or more, it gave 33 the right sign and 1 almost no shift, but it gave the smaller shift of Si–H in silicon the wrong sign. All are lines of O, C, Si, Ge or As, so no metal's line was checked, and none was measured at a lone defect in a bulk crystal. They are of the same bond at a surface, at an interface or in a film, where its strain, screening and charge differ. Our shift was too large in 13 of the 14 where our defect was charged (mostly O–H), and too small in 15 of the 22 where it was neutral. On 6 shifts between two forms of a guest, mostly in heavily doped or implanted samples, r²SCAN's mean miss was 2.55 eV (89%), with every sign right. Most of that miss is from two shifts in SiO₂ between forms of opposite charge, which it made about 2.5 times too large.", "known_error": "In our tests in r²SCAN, a cell about twice as large moved 35 shifts at 16 charged defects by a mean 0.02 eV (1.5% of their mean size) and at most 0.08, and 12 shifts at 6 neutral ones by a mean 0.04 eV (6%) and at most 0.15, at a deep defect in silicon. A cutoff of 600 eV with harder PAW files for the light elements moved 20 shifts by a mean 0.01 eV (0.7%). Like atoms' core levels in the perfect cells differ by up to 0.04 eV, and mostly by under 0.01, so a shift of under 0.1 eV means little. Searching 61 defects again, with three times the random moves, found a lower state at 7 of their 183 stable charges (4%).", "notes": ["In our tests on a few gas molecules, the frozen core of this PAW file for P made P 2p shifts about 8% larger than all-electron ΔSCF's in PySCF.", "In our tests on a few gas molecules, the frozen core of this PAW file for Si made Si 2p shifts about 10% larger than all-electron ΔSCF's in PySCF with bonds to F or Cl, and about 20% with bonds to O."], "lines": [{"line": "F 1s", "atom": "F1", "which": "the defect's own F", "neighbours_in_r²SCAN": "1 Si at 1.59 Å", "Bader_charge_in_r²SCAN_e": -0.86, "against": "the line of F_O(+1) in the same crystal", "shift_eV": {"r²SCAN": -3.11, "HSE06": -3.11, "PBEsol": -2.99}, "agreement_between_methods": "The three methods agree on the sign. They span 0.12 eV, or 4% of their mean size.", "parts_in_r²SCAN_eV": {"initial_state": -3.43, "screening": 0.32}, "alignment_and_images_included_in_r²SCAN_eV": -0.55, "reference_sites_in_r²SCAN": [{"neighbours": "2 Si at 1.79 Å", "Bader_charge_e": -0.92}]}, {"line": "P 2p", "atom": "P2", "which": "the defect's own P", "neighbours_in_r²SCAN": "3 N at 1.73 to 1.76 Å", "Bader_charge_in_r²SCAN_e": 2.03, "against": "the line of P_Si(+1) in the same crystal", "shift_eV": {"r²SCAN": -3.59, "HSE06": -3.6, "PBEsol": -3.32}, "agreement_between_methods": "The three methods agree on the sign. They span 0.28 eV, or 8% of their mean size.", "parts_in_r²SCAN_eV": {"initial_state": -3.46, "screening": -0.13}, "alignment_and_images_included_in_r²SCAN_eV": -0.55, "reference_sites_in_r²SCAN": [{"neighbours": "1 O at 1.56 Å and 3 N at 1.64 to 1.65 Å", "Bader_charge_e": 3.56}]}, {"line": "Si 2p", "atom": "Si3", "which": "the Si whose bonds the defect changes most, or one of several such, which is on or near a site of its own, 1.6 Å from the nearest part of the defect", "neighbours_in_r²SCAN": "1 F at 1.59 Å and 3 N at 1.71 Å", "Bader_charge_in_r²SCAN_e": 3.13, "against": "the line of Si in the perfect crystal", "shift_eV": {"r²SCAN": 0.17, "HSE06": 0.18, "PBEsol": 0.15}, "agreement_between_methods": "The three methods agree on the sign. They span 0.03 eV, or 18% of their mean size.", "parts_in_r²SCAN_eV": {"initial_state": 0.07, "screening": 0.1}, "alignment_and_images_included_in_r²SCAN_eV": -0.01, "reference_sites_in_r²SCAN": [{"neighbours": "1 O at 1.63 Å and 3 N at 1.72 to 1.73 Å", "Bader_charge_e": 3.13}]}], "structure_in_r²SCAN": {"shape": "One F lies on a 2-fold site of O, with 1 Si at 1.59 Å. One P lies between the sites, with 3 N at 1.73 to 1.76 Å. A 4-fold site of Si is empty, 1.76 Å from the F and 1.45 Å from the P. Those two atoms are 3.20 Å apart.", "largest_force_eV_per_Å": 0.03, "triplet_above_the_closed_shell_at_this_structure_and_k_point_eV": 3.58, "nearest_and_most_shifted_atoms": {"columns": "atom, x, y and z (Å from the defect's middle), Bader charge (e), and initial-state shift (eV; F 1s, N 1s, O 1s, P 2p and Si 2p) from its own site in the perfect crystal, or for one of the defect's own atoms from its reference", "rows": ["F1 1.610 0.309 0.205 -0.86 -3.43", "P2 -1.520 -0.258 -0.135 +2.03 -3.46", "Si3 3.140 -0.045 -0.070 +3.13 +0.07", "N4 -0.646 -0.192 -1.665 -2.20 +0.07", "N5 -1.043 1.180 0.701 -2.21 +0.28", "N6 -0.675 -1.535 0.673 -2.22 +0.28", "N7 4.051 1.193 0.686 -2.31 +0.05", "N8 3.442 -1.556 0.677 -2.31 +0.01", "Si9 -1.437 -2.913 -0.056 +3.12 -0.13", "N10 3.451 -0.195 -1.741 -2.31 +0.03", "Si11 -1.407 1.085 -2.537 +3.12 -0.19", "Si12 -0.142 -1.663 -2.423 +3.13 +0.08", "Si13 -1.386 1.070 2.387 +3.12 -0.02", "Si14 -0.142 -1.665 2.307 +3.13 +0.12", "O15 -2.992 0.825 -2.355 -1.64 -0.18", "O16 -3.013 -2.717 0.214 -1.65 -0.19", "Si17 -4.573 1.069 -2.519 +3.13 -0.12", "N18 -4.993 -4.331 0.703 -2.31 -0.16"]}, "references": {"F_O(+1)": "One F lies on a 2-fold site of O, with 2 Si at 1.79 Å.", "P_Si(+1)": "One P lies on a 4-fold site of Si, with 1 O at 1.56 Å and 3 N at 1.64 to 1.65 Å."}, "primitive_cell_Å": ["0.0000 0.0000 4.8559", "4.4423 2.7505 0.0000", "-4.4423 2.7505 0.0000"], "supercell_matrix": [[-2, 2, 1], [-2, -2, -1], [0, -2, 1]], "nearest_image_Å": 13.5}, "run_times": ["r²SCAN relaxation in VASP, with core levels and a triplet's single point, 3 runs (160 atoms): 799 to 976 s each on 16 vCPUs (AMD EPYC).", "r²SCAN relaxation of the perfect cell in VASP, with core levels (160 atoms): 292 s on 16 vCPUs (AMD EPYC).", "r²SCAN single point in VASP, and its Bader charges in critic2, 4 runs (160 atoms): 333 to 421 s each on 16 vCPUs (AMD EPYC).", "r²SCAN single points without a core hole and with each, in VASP, from a semilocal warm-up, 5 runs (160 atoms): 331 to 1,611 s each on 16 vCPUs (AMD EPYC).", "HSE06 single point without a core hole, in VASP, from a semilocal warm-up, 4 runs (160 atoms): 544 to 838 s each on 16 vCPUs (AMD EPYC, Intel Xeon).", "HSE06 single point with a core hole, in VASP, from a semilocal warm-up, 7 runs (160 atoms): 562 to 1,158 s each on 16 vCPUs (AMD EPYC, Intel Xeon).", "PBEsol single points without a core hole and with each, in VASP, from a semilocal warm-up, 5 runs (160 atoms): 149 to 529 s each on 16 vCPUs (AMD EPYC).", "PBEsol single point without a core hole, in VASP, from a semilocal warm-up (160 atoms): 70 s on 16 vCPUs (AMD EPYC)."]}